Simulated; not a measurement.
{"formula": "K2TeO3", "space_group": "P-3", "property": "point defect", "of": {"defect": "interstitial O"}, "method": {"name": "HSE06 supercell at one k-point, with the atoms held where r²SCAN left them after a search in PBEsol, and corrected for its size", "program": "VASP 6.6.1, with our DFT code for the band gap and the permittivities, and pydefect 0.10.1 for the correction", "known_error": "This sort of defect wasn't checked systematically, but donors' levels deeper than 0.1 eV were 0.3 eV from measured ones on average, and anion vacancies' 0.5 eV; it binds localised holes less deeply than our study in r²SCAN, by up to 2 eV in the widest gaps."}, "notes": ["Charges from 0 to −2 were calculated, in a supercell of 72 atoms whose images lie 10.9 Å apart. There, at one mean-value k-point, away from Γ, VASP relaxed nine defect structures with PBEsol, and then, with r²SCAN, the best at each charge that the defect held. A relaxation stops, often at its first step in the second functional, once it is predicted to gain under 4 meV more in the first or 8 meV in the second, and that gain is counted. One that runs out of steps may have up to 50 meV left. The size correction (after Kumagai and Oba) uses a static permittivity of 5.6 to 7.1 by axis.", "VASP then ran HSE06 on four of the defect's structures and on the perfect cell, with the atoms held. Those are the states that were stable in r²SCAN or might become so, and the hybrid hasn't tested any other charge. The valence-band top is the perfect cell's highest level, moved by r²SCAN's step from its k-point to the true top, and the gap of 4.8 eV is HSE06's by our DFT code. These values leave out spin–orbit coupling, which hardly changes the ground state's gap.", "Each charge's spin was chosen at a k-point that splits degenerate levels, and in PBEsol unless another came close there, so a higher one may be the true one. Only its likeliest places were calculated, so a lower one may have been missed. Only the nearest neighbours are listed, so longer bonds may be left out.", "The remaining notes are on the crystal's structure and ground state.", "The gap in r²SCAN is typically 20 to 30% too narrow, by our tests."], "caution": "Some of these results are doubtful; see the notes after them.", "values": {"host_band_gap_eV": 4.76, "stable_charges": [0, -1, -2], "further_charges_may_be_stable": true, "transition_levels": [{"charges": "0/-1", "above_valence_band_eV": 3.22, "below_conduction_band_eV": 1.54}, {"charges": "-1/-2", "above_valence_band_eV": 3.28, "below_conduction_band_eV": 1.48}]}, "structure": {"cell": {"a": 6.293, "c": 7.045}, "sites": [["K", "1a", 0, 0, 0], ["K", "1b", 0, 0, 0.5], ["K", "2d", "1/3", "2/3", 0.1211], ["Te", "2d", "1/3", "2/3", 0.6419], ["O", "6g", 0.1058, 0.3792, 0.7635]], "relaxed_in": "r²SCAN", "starting_structure": "a measured one from the Crystallography Open Database"}, "ground_state": {"method": "r²SCAN", "program": "our DFT code", "energy_above_hull_meV_per_atom": 0, "magnetic_order": "none"}, "notes_on_the_results": {"notes": ["As the Fermi level rises through the gap, the defect's charge goes from 0 to −1, then −2. (0/−1) lies 3.22 eV above the valence-band top and 1.54 eV below the conduction-band bottom. (−1/−2) lies 3.28 eV above the valence-band top and 1.48 eV below the conduction-band bottom. No positive state was found to be stable in the gap.", "Counting from the valence-band top, the study from r²SCAN's energies, in the same gap, has (0/−1) unsettled at 2.63 eV; (−1/−2) at 3.67 eV. That study's energy at a charge of −1 isn't plain r²SCAN's, whose self-interaction tends to spread a carrier. The trapped hole's energy is taken from its orbital, as calculated in the same structure without that carrier.", "At a charge of −2, it has 2 Te at 2.17 Å and 4 K at 2.77 to 2.92 Å. At a charge of −1, with one unpaired electron and 83% of the atoms' spin on two O and one Te, it has 2 Te at 1.97 to 2.36 Å and 1 K at 2.81 Å. At a charge of 0, it has 1 Te at 1.81 Å and 1 K at 2.58 Å.", "With self-interaction taken out, the study in r²SCAN traps a hole 3.67 eV from the valence-band top, at a charge of −1. Methods can differ by half an eV or more on such a carrier, even on one structure.", "No run was made at a positive charge, since the search stops where PBEsol shows no level of the defect's own for more holes, so such a state isn't ruled out.", "The charge −1 is stable by only 0.03 eV, which is within this method's error, so it may not be stable at all. HSE06 often makes so wide a gap too narrow, by a few tenths of an eV or, in the widest, by over 2 eV, so levels may lie further from one edge or both than is given, and one just inside the true gap may be missed.", "Another form of this crystal is 3 meV per atom lower, so this one may be unstable to a distortion that this supercell can't hold."]}, "run_times": {"this_property": ["Our DFT code, r²SCAN single point (12 atoms, 4×4×4 k-mesh): 8 s on 4 vCPUs (AMD EPYC).", "Our DFT code, HSE06 single point with band energies (12 atoms, 3×3×3 k-mesh, bands at 3 k-points): 43 s on 16 vCPUs (AMD EPYC).", "Our DFT code, r²SCAN single point with band energies (12 atoms, 81 k-points, bands at 4 k-points): 9 s on 4 vCPUs (AMD EPYC).", "Our DFT code, r²SCAN DFPT Γ-point phonons, permittivity and Born charges with their ground state (12 atoms, 4×4×4 k-mesh, further k-points of its own for the field's response): 24 s on 16 vCPUs (AMD EPYC).", "pydefect, finite-size charge corrections, 18 runs: 2 to 4 s each on 4 vCPUs, summing to 42 s.", "Its runs, timed or not, include those on the perfect crystal, and the semilocal search for the defect's structures."]}}